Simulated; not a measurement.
{"formula": "Pb2Ga(SeO3)2BrF2", "space_group": "P2_1", "property": "orbital make-up of the electronic states", "method": {"name": "r²SCAN, with Löwdin's projections of the states", "program": "our DFT code", "known_error": "In our tests on 61 crystals, our DFT code and VASP agreed within 0.05 eV on a centre and 1 point on a share nine times in ten, but another choice of orbitals often changes a share by 10 to 60% of itself, and typically moves a centre by 0.1 eV, or by 0.3 for an early metal's d and 0.7 for a metal's p."}, "notes": ["Our DFT code projects the states on free atoms' orbitals, made orthogonal by Löwdin's method, and our own script averages over energy, so counts and shares are approximate.", "A shell's centre is the mean energy of the middle 80% of its filled states, over all its element's atoms, and its marks are the means around their 10% and 90% points. Its count includes its share of the bonds, so a formally empty shell has one too.", "What a shell has below the lowest energy that is counted, as in the 2s bands of N, O and F, is left out, so its count can be short.", "Energies are from the valence-band top, and states are counted down to −12 eV, or −17 for Pb 6s and Ga 4s. A shell may have gaps between its marks, so its centre is a mean and needn't be a level. Weight in a distant band can pull a mark far out, and the centre too.", "The shares of the highest filled and the lowest empty state are means over any states that are degenerate with them. Those within 0.3 eV can differ, since a flatter band nearby can outweigh that state.", "The rest of the states lies in shells that aren't named, such as most elements' outer s, or in no orbital, as between the atoms.", "These states are calculated without spin–orbit coupling, which would split Br 4p, Pb 6p and Se 4p.", "The remaining notes are on the crystal's structure and ground state.", "The gap in r²SCAN is typically 20 to 30% too narrow, by our tests.", "With spin–orbit coupling a gap in r²SCAN is usually too narrow, so it needn't be nearer the real one than the gap without."], "structure": {"cell": {"a": 8.42, "b": 5.409, "c": 10.705, "beta": 111.35}, "sites": [["Pb", "2a", 0.176, 0, 0.1853], ["Pb", "2a", 0.3045, 0.4465, 0.5096], ["Ga", "2a", 0.3219, 0.4484, 0.9476], ["Se", "2a", 0.123, 0.9502, 0.8057], ["Se", "2a", 0.491, 0.4461, 0.2719], ["Br", "2a", 0.1166, 0.9319, 0.4507], ["O", "2a", 0.0884, 0.4033, 0.2611], ["O", "2a", 0.1256, 0.2189, 0.8934], ["O", "2a", 0.17, 0.7333, 0.9332], ["O", "2a", 0.3237, 0.3862, 0.1254], ["O", "2a", 0.4222, 0.6935, 0.3352], ["O", "2a", 0.4406, 0.2195, 0.364], ["F", "2a", 0.3316, 0.493, 0.7792], ["F", "2a", 0.4746, 0.1552, 0.9692]], "relaxed_in": "r²SCAN", "starting_structure": "a calculated one from the Open Quantum Materials Database"}, "values": {"filled_shells": {"Pb 6s": {"electrons_per_atom": 1.9, "centre_eV": -5.59, "lower_mark_eV": -7.3, "upper_mark_eV": -0.8}, "Pb 6p": {"electrons_per_atom": 0.9, "centre_eV": -2.95, "lower_mark_eV": -5.8, "upper_mark_eV": -1.1}, "Ga 4s": {"electrons_per_atom": 0.5, "centre_eV": -7.02, "lower_mark_eV": -9.5, "upper_mark_eV": -4.0}, "Ga 4p": {"electrons_per_atom": 0.7, "centre_eV": -5.14, "lower_mark_eV": -7.5, "upper_mark_eV": -2.6}, "Se 4p": {"electrons_per_atom": 2.1, "centre_eV": -5.03, "lower_mark_eV": -7.0, "upper_mark_eV": -1.5}, "Br 4p": {"electrons_per_atom": 5.4, "centre_eV": -1.3, "lower_mark_eV": -3.1, "upper_mark_eV": -0.3}, "O 2p": {"electrons_per_atom": 4.8, "centre_eV": -3.01, "lower_mark_eV": -6.6, "upper_mark_eV": -1.0}, "F 2p": {"electrons_per_atom": 5.6, "centre_eV": -3.57, "lower_mark_eV": -5.9, "upper_mark_eV": -2.3}}, "shares_within_0.3_eV_of_the_valence_band_top_percent": {"Br 4p": 46, "O 2p": 31, "Pb 6s": 15, "Pb 6p": 2, "Se 4p": 2, "F 2p": 1, "the rest": 3}, "shares_within_0.3_eV_of_the_conduction_band_bottom_percent": {"Pb 6p": 42, "Se 4p": 25, "O 2p": 11, "Ga 4s": 3, "Br 4p": 2, "F 2p": 1, "the rest": 16}, "shares_of_the_highest_filled_state_percent": {"Br 4p": 58, "O 2p": 20, "Pb 6s": 18, "Pb 6p": 2, "F 2p": 1, "the rest": 1}, "shares_of_the_lowest_empty_state_percent": {"Pb 6p": 35, "Se 4p": 30, "O 2p": 13, "Ga 4s": 4, "F 2p": 1, "Br 4p": 1, "Pb 6s": 1, "the rest": 15}}, "ground_state": {"method": "r²SCAN", "program": "our DFT code", "energy_above_hull_meV_per_atom": 0, "magnetic_order": "none"}, "run_times": {"this_property": ["Our DFT code, r²SCAN single point with density of states (28 atoms, 60 k-points, 420-point k-mesh for the density of states): 3.9 min on 16 vCPUs (Intel Xeon)."]}}